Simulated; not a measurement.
{"formula": "MgAl2B28", "space_group": "Cm", "property": "relaxed structure and formation energy", "method": {"name": "r²SCAN", "program": "dft", "known_error": "On alloys and other crystals with few anions or none in our tests, it missed measured formation enthalpies by 0.05 eV per atom and volumes by 1.5% on average. Its competing phases and elements may have used any of our builds. Put on one zero, their energies agreed within 0.13 meV per atom in nine of ten, but about one magnetic run in fifty ended in another state."}, "notes": ["The hull is built from a list of measured and predicted phases of these elements, in the same method. Most of those were relaxed by a learned potential and then loosely by DFT, which in a few left the potential's cell as it was.", "A label such as Al1 counts that element's sites, in the structure's order.", "The formation energy is relative to hcp Mg, fcc Al and α-rhombohedral B.", "The relaxed crystal is itself among the listed phases, one from the Materials Project."], "caution": "Some of these results are doubtful; see the notes after them.", "structure": {"cell": {"a": 9.918, "b": 10.233, "c": 5.872, "beta": 125.71}, "sites": [["Mg", "2a", -0.0054, 0, 0.057], ["Al", "2a", 0.2738, 0, 0.9221], ["Al", "2a", 0.6108, 0, 0.8581], ["B", "4b", 0.0265, 0.1851, 0.3717], ["B", "4b", 0.0249, 0.1848, 0.6799], ["B", "4b", 0.0402, 0.3356, 0.5395], ["B", "4b", 0.1862, 0.3383, 0.1933], ["B", "4b", 0.1984, 0.1873, 0.3572], ["B", "4b", 0.1991, 0.1881, 0.0457], ["B", "4b", 0.2401, 0.403, 0.7378], ["B", "4b", 0.3143, 0.3324, 0.5666], ["B", "4b", 0.3161, 0.3302, 0.0692], ["B", "4b", 0.3382, 0.0852, 0.341], ["B", "4b", 0.3862, 0.417, 0.3889], ["B", "4b", 0.4064, 0.172, 0.6575], ["B", "4b", 0.4131, 0.1737, 0.1679], ["B", "4b", 0.4807, 0.0996, 0.9814]], "relaxed_in": "r²SCAN", "before_relaxation": {"source": "a calculated one from the Materials Project", "space_group": "Cm", "cell": {"a": 9.925, "b": 10.181, "c": 5.889, "beta": 126}, "sites": [["Mg", "2a", 0, 0, 0], ["Al", "2a", 0.2453, 0, 0.752], ["Al", "2a", 0.6143, 0, 0.8638], ["B", "4b", 0.0265, 0.1837, 0.3742], ["B", "4b", 0.0261, 0.1847, 0.6836], ["B", "4b", 0.0397, 0.3366, 0.5379], ["B", "4b", 0.1847, 0.3374, 0.1916], ["B", "4b", 0.199, 0.1858, 0.3575], ["B", "4b", 0.1995, 0.1869, 0.0447], ["B", "4b", 0.241, 0.403, 0.7395], ["B", "4b", 0.3139, 0.3323, 0.5664], ["B", "4b", 0.3168, 0.3306, 0.0705], ["B", "4b", 0.3386, 0.0837, 0.3379], ["B", "4b", 0.3841, 0.4172, 0.3891], ["B", "4b", 0.4064, 0.1709, 0.6548], ["B", "4b", 0.4098, 0.1697, 0.1639], ["B", "4b", 0.4794, 0.0987, 0.983]]}}, "values": {"formation_energy_eV_per_atom": -0.09, "energy_above_hull_meV_per_atom": 22, "cohesive_energy_eV_per_atom": 5.97, "band_gap_eV": 0.61, "gap_is_direct": false, "least_direct_gap_eV": 1.13, "density_g_per_cm3": 2.61, "volume_Å3_per_atom": 7.8, "magnetic_order": "none", "dimensions_of_bonding": 3, "is_polar": true, "nearest_neighbours_Å": {"B–B": 1.7, "Al–B": 2.05, "Mg–B": 2.31}, "neighbours": {"Mg": "16 B at 2.31 to 2.92 Å [2 more B at 3.06 Å]", "Al1": "10 B (8 at 2.13 to 2.33 and 2 at 2.76 Å) [2 more B at 3.10 Å]", "Al2": "12 B at 2.05 to 2.41 Å [4 more B at 2.78 to 2.82 Å]", "B1 and B5": "6 B at 1.76 to 1.84 Å and 1 Mg at 2.53 to 2.59 Å", "B2": "6 B at 1.78 to 1.83 Å and 1 Al at 2.76 Å", "B3, B4, B12 and B13": "6 B at 1.75 to 1.83 Å and 1 Al at 2.20 to 2.41 Å", "B6 and B10": "6 B at 1.74 to 1.83 Å, 1 Al at 2.32 to 2.33 Å and 1 Mg at 2.82 to 2.92 Å", "B7": "4 B at 1.71 to 1.98 Å, 1 Al at 2.05 Å and 1 Mg at 2.31 Å", "B8": "6 B at 1.71 to 1.84 Å and 1 Mg at 2.90 Å", "B9": "6 B (1 at 1.78, 2 at 1.79 and 3 at 1.81 Å), 1 Al at 2.40 Å and 1 Mg at 2.51 Å", "B11": "6 B at 1.70 to 1.81 Å", "B14": "4 B (2 at 1.75, 1 at 1.77 and 1 at 2.04 Å) and 2 Al at 2.08 and 2.13 Å"}, "shortest_distances_of_other_pairs_Å": {"Mg–Al": 3.27, "Al–Al": 3.57}, "lowest_mixture_of_other_formulas": [{"formula": "Al3B28", "space_group": "P1", "share_of_atoms": 0.667, "formation_energy_eV_per_atom": -0.039, "structure_is_by_analogy": true}, {"formula": "Mg2B25", "space_group": "P-4n2", "share_of_atoms": 0.185, "formation_energy_eV_per_atom": -0.1, "structure_is_by_analogy": true}, {"formula": "MgB7", "space_group": "Imma", "share_of_atoms": 0.149, "formation_energy_eV_per_atom": -0.16, "structure_is_from": "the Materials Project"}], "energy_above_that_mixture_meV_per_atom": -22}, "measured": ["Measured on Mg0.5AlB14 (alloy, MgAlB14 type, orthorhombic, Imma): density 2.6 g/cm³."], "notes_on_the_results": {"notes": ["DFT reaches this structure both by itself and after a learned potential has taken the relaxation's first steps. No distortion of lower symmetry was looked for, except any that an order of spins or orbitals brings, so the crystal may be unstable against one.", "With a gap as narrow as this crystal's, r²SCAN can put the wrong valley lowest, as it does in Ge.", "The crystal's relaxation moved far from the starting structure.", "The crystal lies 22 meV per atom above another structure of this formula, one from the Materials Project in space group P1. That structure has a formation energy of −0.112 eV per atom and 7.8 Å³ per atom, and is listed with 62 atoms in its primitive cell. On its own mesh of k-points, that structure's gap is 1.0 eV in r²SCAN.", "No moments survive from a start with parallel spins.", "The band gap is indirect, from a point near k = (0.26, 1, −0.13) to a point near k = (0.74, 0, −0.41). The least direct gap lies at a point near k = (1.01, 0, −0.43). Here k is in the reciprocal axes of the conventional cell.", "At its size, the gap in r²SCAN is typically 20 to 40% too narrow, by our tests, and can be under half the real one."]}, "run_times": {"relaxation_and_ground_state": ["The learned potential PET-MAD, first guess at the structure, which DFT may not use (31 atoms): 18 s on 4 vCPUs (AMD EPYC).", "r²SCAN single point, 3 runs (31 atoms): from 9 s (45 k-points, spin-polarised) to 12 s (168 k-points) on 16 vCPUs (AMD EPYC), summing to 33 s.", "r²SCAN relaxation, 2 runs (31 atoms): 12 s (45 k-points, 8 steps) and 13 s (75 k-points, 7 steps) on 16 vCPUs (AMD EPYC).", "r²SCAN single point with band energies, 4 runs (31 atoms, 100 k-points): from 8 s (bands at 10 k-points) to 52 s (bands at 195 k-points) on 16 vCPUs, summing to 80 s.", "Together these used 38 vCPU-minutes."]}}